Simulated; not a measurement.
{"formula": "MoPt2", "space_group": "Cmcm", "property": "plasma frequency and Fermi velocity", "method": {"name": "r²SCAN", "program": "The DFT code and BoltzTraP2 26.3.1", "known_error": "In our tests on 28 metals, its plasma frequencies missed the measured ones by 13% in the median and were mostly too high, most of all in the magnets Fe and FeSn, at 1.7 and 2.6 times the measured."}, "notes": ["BoltzTraP2 interpolated the bands from 978 irreducible k-points. The sums over the Fermi surface are at 300 K, without spin–orbit coupling. The plasma frequency is Drude's, unscreened. All electrons are taken to have one mean free path λ, which isn't calculated. Correlations that make electrons heavier are left out."], "caution": "The crystal's structure or ground state is in some doubt; see the notes after the results.", "structure": {"cell": {"a": 8.324, "b": 4.83, "c": 4.527}, "sites": [["Mo", "4c", 0, 0.178, 0.25], ["Pt", "8g", 0.1645, 0.6761, 0.25]], "relaxed_in": "r²SCAN", "starting_structure": "a calculated one from the Alexandria database"}, "values": {"plasma_frequency_eV": 4.18, "rms_fermi_velocity_1e5_m_per_s": 4.71, "resistivity_times_mean_free_path_1e-16_ohm_m2": 14.5, "lowest_plasma_frequency_eV": 2.93, "highest_plasma_frequency_eV": 5.66, "resistivity_times_mean_free_path_along_best_axis_1e-16_ohm_m2": 8.56, "resistivity_times_mean_free_path_along_worst_axis_1e-16_ohm_m2": 23.6}, "ground_state": {"method": "r²SCAN", "program": "dft", "energy_above_hull_meV_per_atom": 16, "magnetic_order": "none"}, "notes_on_the_results": {"notes": ["The plasma frequency is 5.66 eV along c, 3.45 along b and 2.93 along a, with a root mean square of 4.18. On their own k-mesh, these sums have 0.46 states per eV and atom at the Fermi level.", "The resistivity times λ is 8.56 × 10⁻¹⁶ Ω m² along c, 20.8 along b and 23.6 along a, with a harmonic mean of 14.5.", "The remaining notes are on the crystal's structure and ground state.", "The crystal lies 16 meV per atom above another structure of this formula, one from the Materials Project in space group Immm."]}, "run_times": {"this_property": ["r²SCAN single point with band energies, 3 runs (6 atoms, 504 k-points): from 12 s (bands at 320 k-points) to 23 s (bands at 155 k-points) on 4 vCPUs, summing to 52 s.", "r²SCAN single point with band energies, 2 runs (6 atoms, 504 k-points): 9 s (bands at 372 k-points) and 9 s (bands at 978 k-points) on 16 vCPUs (AMD EPYC).", "BoltzTraP2, band interpolation and Boltzmann transport, 3 runs (6 atoms, 5 bands): from 6 s (155 irreducible k-points) to 12 s (978 irreducible k-points) on 4 vCPUs (AMD EPYC), summing to 25 s.", "Together these used 9.9 vCPU-minutes."]}}